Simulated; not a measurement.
{"formula": "CaPtTeO6", "space_group": "P-31c", "property": "effective masses", "method": {"name": "r²SCAN without spin–orbit coupling or phonons, as the bare bands' conductivity masses, averaged over each edge's carriers at 300 K", "program": "The DFT code and BoltzTraP2 26.3.1"}, "notes": ["A carrier's mass is the harmonic mean over directions.", "The distance to the next band is the least at one k-point, among the states within 0.1 eV of the edge.", "Spin–orbit coupling on its heavy atoms can change the masses markedly.", "Coordinates of k are in the reciprocal axes of the conventional cell.", "The remaining notes are on the crystal's structure and ground state.", "In our tests on compounds of Rh, Ir, Pd, Pt or Au with oxygen or a halogen, the gap in r²SCAN was typically 30 to 50% narrower than HSE06's, which may itself be too wide."], "caution": "Some of these results are doubtful; see the notes after them.", "structure": {"cell": {"a": 5.205, "c": 10.028}, "sites": [["Ca", "2b", 0, 0, 0], ["Pt", "2c", "1/3", "2/3", 0.25], ["Te", "2d", "2/3", "1/3", 0.25], ["O", "12i", 0.0099, 0.3678, 0.6433]], "relaxed_in": "r²SCAN", "starting_structure": "a calculated one from the Alexandria database"}, "values": {"electron_mass_mₑ": 4.0, "electron_masses_by_direction_mₑ": {"in the ab plane": 2.8, "along c": 27}, "electron_density_of_states_mass_mₑ": 11, "effective_density_of_conduction_states_at_300_K_per_cm3": 9e+20, "conduction_bottom_at": "near k = (0.63, −0.29, 0.08)", "distance_to_the_next_conduction_band_eV": 0.0, "hole_mass_mₑ": 4.5, "hole_masses_by_direction_mₑ": {"in the ab plane": 4.4, "along c": 4.8}, "hole_density_of_states_mass_mₑ": 15, "effective_density_of_valence_states_at_300_K_per_cm3": 1.4e+21, "valence_top_at": "near k = (0.5, −0.04, 0.33)", "distance_to_the_next_valence_band_eV": 0.0}, "ground_state": {"method": "r²SCAN", "program": "dft", "energy_above_hull_meV_per_atom": 0, "magnetic_order": "none"}, "notes_on_the_results": {"on_the_method": {"known_error": "We have no test on bands as narrow as its electrons' and holes', whose masses depend strongly on the functional, and whose real carriers often hop as small polarons."}}, "run_times": {"this_property": ["r²SCAN single point with band energies, 2 runs (18 atoms, 48 k-points): 9 s (bands at 2 k-points) and 14 s (bands at 35 k-points) on 4 vCPUs (AMD EPYC).", "r²SCAN single point with band energies, 4 runs (18 atoms, 48 k-points): from 15 s (bands at 190 k-points) to 25 s (bands at 320 k-points) on 16 vCPUs (AMD EPYC), summing to 88 s.", "BoltzTraP2, band interpolation and Boltzmann transport (18 atoms, 10 bands, 440 irreducible k-points): 8 s on 4 vCPUs (AMD EPYC).", "Together these used 26 vCPU-minutes."]}}